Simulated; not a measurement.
{"formula": "Ba4SbAsO", "space_group": "I4mm", "property": "Bader charges", "method": {"name": "r²SCAN+rVV10, with Bader's analysis of the density", "program": "our DFT code", "known_error": "In our tests on over 100 crystals, our DFT code's and VASP's mean charges of an element differed by 0.01 e in the median, and by about 0.3 e at most, in perchlorates, where our DFT code's match a calculation with all the electrons."}, "notes": ["Sites are numbered by element in the order of the structure's list, and are given only where an element's atoms differ by 0.05 e or more.", "A Bader charge is not an oxidation state: in a salt it's usually smaller, and in an alloy it also counts how the atoms share the space.", "Our own script averages the atoms' charges, and gives any maximum of the density on a bond between two like atoms of a non-metal or metalloid to those atoms.", "The values leave out spin–orbit coupling.", "The remaining notes are on the crystal's structure and ground state.", "Without spin–orbit coupling, a narrow gap in r²SCAN+rVV10 of a compound of Sb, Te, Hg or Tl can be too wide as well as too narrow.", "With spin–orbit coupling a gap in r²SCAN+rVV10 is usually too narrow, so it needn't be nearer the real one than the gap without."], "structure": {"cell": {"a": 5.152, "c": 18.189}, "sites": [["Ba", "2a", 0, 0, 0], ["Ba", "2a", 0, 0, 0.3555], ["Ba", "4b", 0, 0.5, 0.163], ["Sb", "2a", 0, 0, 0.8051], ["As", "2a", 0, 0, 0.5342], ["O", "2a", 0, 0, 0.1422]], "relaxed_in": "r²SCAN+rVV10", "starting_structure": "a calculated one from the Open Quantum Materials Database"}, "values": {"mean_charges_e": {"Ba": 1.33, "Sb": -1.93, "As": -1.91, "O": -1.47}, "charges_of_unlike_sites_e": {"Ba1": 1.36, "Ba2": 1.31, "Ba3": 1.32}, "mean_basin_volumes_Å3": {"Ba": 29.4, "Sb": 58.6, "As": 48.8, "O": 16.5}}, "ground_state": {"method": "r²SCAN+rVV10", "program": "our DFT code", "energy_above_hull_meV_per_atom": 0, "magnetic_order": "none"}, "run_times": {"this_property": ["Our DFT code, r²SCAN+rVV10 single point with Bader charges (7 atoms, 147 k-points): 19 s on 4 vCPUs (AMD EPYC)."]}}